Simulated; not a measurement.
{"formula": "PdSi3P4", "space_group": "I-42m", "property": "band gap", "method": {"name": "HSE06, without phonons or spin–orbit coupling, but for the values that name the coupling", "program": "dft", "known_error": "In our tests on nine compounds of Pd, Pt or Ir without moments, none an oxide, fluoride or chloride, HSE06 missed the measured gap by 0.3 eV on average, either way."}, "notes": ["HSE06's band edges were sought on its k-mesh, at points where the ground state's bands lie at or near their edges, and where its own levels pointed to a narrower gap. So a place that symmetry doesn't fix is usually taken from those bands, and is only rough.", "Coordinates of k are in the reciprocal axes of the conventional cell."], "structure": {"cell": {"a": 5.265, "c": 10.539}, "sites": [["Pd", "2a", 0, 0, 0], ["Si", "2b", 0, 0, 0.5], ["Si", "4d", 0, 0.5, 0.25], ["P", "8i", 0.2454, 0.2454, 0.3759]], "relaxed_in": "r²SCAN", "starting_structure": "a calculated one from the Alexandria database"}, "values": {"band_gap_eV": 0.91, "gap_type": "indirect", "valence_top_at": "Γ", "conduction_bottom_at": "zone-boundary point k = (0, 0, 1)", "least_direct_gap_eV": 1.24, "least_direct_gap_at": "near k = (0.07, 0.07, 0)", "band_gap_with_spin_orbit_eV": 0.91}, "ground_state": {"method": "r²SCAN", "program": "dft", "energy_above_hull_meV_per_atom": 39, "band_gap_eV": 0.46, "magnetic_order": "none"}, "notes_on_the_results": {"notes": ["Spin–orbit coupling doesn't change the gap in r²SCAN on this structure, and so is taken not to change HSE06's."]}, "run_times": {"this_property": ["HSE06 single point with band energies (8 atoms, 5×5×5 k-mesh, bands at 6 k-points): 19 s on 16 vCPUs (AMD EPYC).", "r²SCAN+SOC single point with band energies (8 atoms, 5×5×5 k-mesh, with a search for the band edges over many further k-points): 15 s on 16 vCPUs (AMD EPYC).", "Together these used 9.1 vCPU-minutes.", "Of these, the runs added for a study of the band edges with spin–orbit coupling (methods run: r²SCAN+SOC) used 4.0 vCPU-minutes.", "A calculation may also rest on runs that weren't added for it."]}}